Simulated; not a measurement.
{"formula": "La5Sc4Ag4", "space_group": "I4/m", "property": "plasma frequency and Fermi velocity", "method": {"name": "r²SCAN", "program": "The DFT code and BoltzTraP2 26.3.1", "known_error": "In our tests on 28 metals, its plasma frequencies missed the measured ones by 13% in the median and were mostly too high, most of all in the magnets Fe and FeSn, at 1.7 and 2.6 times the measured."}, "notes": ["BoltzTraP2 interpolated the bands from 1594 irreducible k-points. The sums over the Fermi surface are at 300 K, without spin–orbit coupling. The plasma frequency is Drude's, unscreened. All electrons are taken to have one mean free path λ, which isn't calculated. Correlations that make electrons heavier are left out.", "These are the figures of the magnetic order that is given, and can change much with that order."], "caution": "The crystal's structure or ground state is in some doubt; see the notes after the results.", "values": {"plasma_frequency_eV": 1.69, "rms_fermi_velocity_1e5_m_per_s": 1.99, "resistivity_times_mean_free_path_1e-16_ohm_m2": 37.3, "lowest_plasma_frequency_eV": 1.64, "highest_plasma_frequency_eV": 1.71, "resistivity_times_mean_free_path_along_best_axis_1e-16_ohm_m2": 36.8, "resistivity_times_mean_free_path_along_worst_axis_1e-16_ohm_m2": 38.4, "spin_polarisation_of_current_percent": 2}, "structure": {"cell": {"a": 12.087, "c": 4.997}, "sites": [["La", "2a", 0, 0, 0], ["La", "8h", 0.3023, 0.3728, 0], ["Sc", "8h", 0.0954, 0.5864, 0], ["Ag", "8h", 0.0717, 0.2576, 0]], "relaxed_in": "r²SCAN", "starting_structure": "a calculated one from the Alexandria database"}, "ground_state": {"method": "r²SCAN", "program": "dft", "energy_above_hull_meV_per_atom": 48, "magnetic_order": "ferromagnetic"}, "notes_on_the_results": {"notes": ["The plasma frequency is 1.71 eV in the ab plane and 1.64 along c, with a root mean square of 1.69.", "The resistivity times λ is 36.8 × 10⁻¹⁶ Ω m² in the ab plane and 38.4 along c, with a harmonic mean of 37.3.", "The mean plasma frequency is 1.21 eV for the majority spin and 1.18 eV for the minority spin, which add in squares. In these sums the two spins have 0.31 and 0.46 states per eV and atom, with root-mean-square velocities of 2.23 and 1.80 × 10⁵ m/s. With one relaxation time, the current's spin polarisation is 2%, in favour of the majority spin.", "The remaining notes are on the crystal's structure and ground state.", "DFT often gives a metal weak moments that the real one lacks, so this one's may not be real."]}, "run_times": {"this_property": ["r²SCAN single point with band energies, 12 runs (13 atoms, 320 k-points, spin-polarised): from 63 s (bands at 34 k-points) to 2.2 min (bands at 531 k-points) on 16 vCPUs, summing to 20 min.", "BoltzTraP2, band interpolation and Boltzmann transport, 5 runs (13 atoms): from 6 s (25 bands, 34 irreducible k-points) to 20 s (26 bands, 1,594 irreducible k-points) on 4 vCPUs (Intel Xeon), summing to 46 s.", "Together these used 5.3 vCPU-hours."]}}